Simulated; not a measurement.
{"formula": "Ba3Zr2O7", "space_group": "I4/mmm", "property": "Bader charges", "method": {"name": "r²SCAN, with Bader's analysis of the density", "program": "our DFT code", "known_error": "In our tests on over 100 crystals, our DFT code's and VASP's mean charges of an element differed by 0.01 e in the median, and by about 0.3 e at most, in perchlorates, where our DFT code's match a calculation with all the electrons."}, "notes": ["A Bader charge is not an oxidation state: in a salt it's usually smaller, and in an alloy it also counts how the atoms share the space.", "Our own script averages the atoms' charges, and gives any maximum of the density on a bond between two like atoms of a non-metal or metalloid to those atoms.", "The remaining notes are on the crystal's structure and ground state.", "The gap in r²SCAN is typically 20 to 30% too narrow, by our tests."], "values": {"mean_charges_e": {"Ba": 1.56, "Zr": 2.63, "O": -1.42}, "mean_basin_volumes_Å3": {"Ba": 23.7, "Zr": 9.8, "O": 14.6}}, "structure": {"cell": {"a": 4.203, "c": 21.854}, "sites": [["Ba", "2a", 0, 0, 0], ["Ba", "4e", 0, 0, 0.186], ["Zr", "4e", 0, 0, 0.4027], ["O", "2b", 0, 0, 0.5], ["O", "4e", 0, 0, 0.307], ["O", "8g", 0, 0.5, 0.0962]], "relaxed_in": "r²SCAN", "starting_structure": "a calculated one from the Materials Project"}, "ground_state": {"method": "r²SCAN", "program": "our DFT code", "energy_above_hull_meV_per_atom": 0, "magnetic_order": "none"}, "run_times": {"this_property": ["Our DFT code, r²SCAN single point with Bader charges (12 atoms, 243 k-points): 13 s on 4 vCPUs (AMD EPYC)."]}}